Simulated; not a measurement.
{"formula": "Lu5Sn3", "space_group": "P6_3/mcm", "property": "relaxed structure and ground state", "method": {"name": "r²SCAN", "program": "dft", "spin_orbit_shift_from": {"band gap": "r²SCAN+SOC", "formation energy": "r²SCAN+SOC"}, "in_general": "The crystal is relaxed with density functional theory in a plane-wave PAW code, using r²SCAN, a meta-GGA functional, with spin. DFT starts from a learned potential's guess (PET-MAD or PET-OMat) where that lies near the starting structure, and from the starting structure too where the guess goes far. A few collinear magnetic orders are tried wherever a moment survives, and the relaxation keeps the starting symmetry unless such an order lowers it. All this is at 0 K, for perfectly ordered crystals, without zero-point energy, spin–orbit coupling, a Hubbard U or long-range dispersion forces.", "caveats": ["Grey tin, the reference for Sn, really lies about 0.02 eV per atom below white tin, the metal (Mehl et al., arXiv:2010.07168), and r²SCAN makes that 0.13. So a metal's formation energy can be about 0.1 eV too high for each Sn atom, as our fit to measured intermetallics also finds, with a wide scatter. That changes its energy above competing phases only as far as elemental Sn is one of those competing phases."]}, "notes": ["Grey tin, the reference for Sn, really lies about 0.02 eV per atom below white tin, the metal (Mehl et al., arXiv:2010.07168), and r²SCAN makes that 0.13. So a metal's formation energy can be about 0.1 eV too high for each Sn atom, as our fit to measured intermetallics also finds, with a wide scatter. That changes its energy above competing phases only as far as elemental Sn is one of those competing phases."], "structure": {"cell": {"a": 8.717, "c": 6.356}, "sites": [["Lu", "4d", "1/3", "2/3", 0], ["Lu", "6g", 0.2374, 0, 0.25], ["Sn", "6g", 0.6054, 0, 0.25]], "relaxed_in": "r²SCAN", "starting_structure": "a calculated one from the Materials Project", "before_relaxation": {"space_group": "P6_3/mcm", "cell": {"a": 8.708, "c": 6.368}, "sites": [["Lu", "4d", "1/3", "2/3", 0], ["Lu", "6g", 0.2373, 0, 0.25], ["Sn", "6g", 0.6054, 0, 0.25]]}}, "values": {"volume_Å3_per_atom": 26.14, "density_g_per_cm3": 9.77, "formation_energy_eV_per_atom": -0.742, "cohesive_energy_eV_per_atom": 4.67, "band_gap_eV": 0.0, "formation_energy_with_spin_orbit_eV_per_atom": -0.743, "band_gap_with_spin_orbit_eV": 0.0, "magnetic_order": "none"}, "notes_on_the_results": {"notes": ["Relaxed Lu₅Sn₃: space group P6_3/mcm, 16 atoms in the primitive cell, 26.14 Å³ per atom, 9.77 g/cm³", "Neighbours: Lu1 has 6 Sn at 3.11 Å and 8 Lu (2 at 3.18 and 6 at 3.75 Å). Lu2 has 5 Sn (2 at 3.00, 1 at 3.21 and 2 at 3.46 Å) and 10 Lu (2 at 3.58, 4 at 3.75 and 4 at 3.79 Å). Sn has 9 Lu at 3.00 to 3.46 Å and 2 Sn at 3.67 Å.", "Formation energy: −0.742 eV per atom, from hcp Lu (space group P6_3/mmc, ferromagnetic in r²SCAN, unlike the real metal; the moments lower it by about 25 meV per atom) and grey Sn (space group Fd-3m).", "Magnetism: no moments. No lower state came from starting with parallel or opposed spins.", "Band gap (r²SCAN): none, so it is a metal. The density of states at the Fermi level, averaged over about 0.1 eV, is 0.50 per eV per atom.", "In r²SCAN it is a metal with spin–orbit coupling and without it. The coupling hardly changes the density of states at the Fermi level.", "In r²SCAN the coupling lowers the formation energy by 0.001 eV per atom, to −0.743."]}, "run_times": {"this_calculation": ["r²SCAN single point, 7 runs (16 atoms): from 13 s (96 k-points, light settings) to 43 s (96 k-points, spin-polarised, light settings) on 4 vCPUs (AMD EPYC), summing to 3.5 min.", "r²SCAN single point, 5 runs (spin-polarised, light settings): from 19 s to 57 s (both of those: 16 atoms, 96 k-points) on 16 vCPUs, summing to 3.0 min.", "r²SCAN relaxation (16 atoms, 150 k-points, 5 steps): 20 s on 16 vCPUs (AMD EPYC).", "r²SCAN single point with band energies (16 atoms, 150 k-points, bands at 78 k-points): 30 s on 16 vCPUs (Intel Xeon).", "r²SCAN single point with density of states (16 atoms, 80 k-points, 640-point k-mesh for the density of states): 14 s on 16 vCPUs (AMD EPYC).", "r²SCAN+SOC single point with density of states (16 atoms, 80 k-points, 640-point k-mesh for the density of states): 47 s on 16 vCPUs (AMD EPYC).", "Together these used 91 vCPU-minutes."]}}